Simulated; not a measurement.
{"formula": "BaGaGeH", "space_group": "P3m1", "property": "Bader charges", "method": {"name": "r²SCAN, with Bader's analysis of the density", "program": "our DFT code", "known_error": "In our tests on over 100 crystals, our DFT code's and VASP's mean charges of an element differed by 0.01 e in the median, and by about 0.3 e at most, in perchlorates, where our DFT code's match a calculation with all the electrons."}, "notes": ["A Bader charge is not an oxidation state: in a salt it's usually smaller, and in an alloy it also counts how the atoms share the space.", "Our own script averages the atoms' charges, and gives any maximum of the density on a bond between two like atoms of a non-metal or metalloid to those atoms."], "structure": {"cell": {"a": 4.326, "c": 5.252}, "sites": [["Ba", "1a", 0, 0, 0], ["Ga", "1b", "1/3", "2/3", 0.4523], ["Ge", "1c", "2/3", "1/3", 0.5525], ["H", "1b", "1/3", "2/3", 0.1246]], "relaxed_in": "r²SCAN", "starting_structure": "a calculated one from the Materials Project"}, "values": {"mean_charges_e": {"Ba": 1.31, "Ga": 0.27, "Ge": -1.0, "H": -0.58}, "mean_basin_volumes_Å3": {"Ba": 26.8, "Ga": 19.0, "Ge": 30.8, "H": 8.5}}, "ground_state": {"method": "r²SCAN", "program": "our DFT code", "energy_above_hull_meV_per_atom": 0, "magnetic_order": "none"}, "notes_on_the_results": {"notes": ["The remaining notes are on the crystal's structure and ground state.", "At its size, the gap in r²SCAN is typically 20 to 40% too narrow, by our tests, and can be under half the real one."]}, "run_times": {"this_property": ["Our DFT code, r²SCAN single point with Bader charges (4 atoms, 525 k-points): 7 s on 4 vCPUs (AMD EPYC)."]}}